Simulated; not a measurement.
{"formula": "Sr3Co2Ge7", "space_group": "Cmmm", "property": "magnetic ground state among collinear orders", "method": {"name": "r²SCAN", "program": "dft", "known_error": "On metals of V to Ni other than oxides and halides in our tests, it told rightly whether a magnet has a net moment or is an antiferromagnet in 82 of 96, made strong magnets' net moments 14% too large on average, and gave moments to 13 of 22 that have no magnetic order. Its competing phases and elements may have used any of our builds. Put on one zero, their energies agreed within 0.13 meV per atom in nine of ten, but about one magnetic run in fifty ended in another state."}, "notes": ["The moments are spins alone, and a site's is that within a sphere whose radius is about 0.4 of its atom's shortest bond.", "r²SCAN puts the magnetic metals Cr, Fe and Co too low in energy beside many of their compounds, so one that has been made can seem unstable, most of all where that element is among its competing phases.", "Plain r²SCAN's moments in the antiferromagnetic metals that we tested were about right where the measured ones are large, but 1 to 2 μB too high where those are about 2 μB or less. Plain r²SCAN also gives moments, small or large, to many metals that have no magnetic order."], "caution": "Some of these results are doubtful; see the notes after them.", "values": {"magnetic_order": "antiferromagnetic", "kind_of_order_is_decided_in_this_method": true, "net_moment_μB_per_formula_unit": 0.0, "site_moments_μB": {"Co": [0.77, -0.77]}, "list_of_orders": [{"order": "spins opposed in all of the Co–Co pairs at 4.28 Å, none at 4.43 Å, all at 6.56 Å and half at 6.66 Å (0.6 μB on Co)", "energy_meV_per_magnetic_atom": -2.4}, {"order": "the ground state's order (spins opposed in none of the Co–Co pairs at 4.28 Å, all at 4.43 Å, all at 6.56 Å and all at 6.66 Å)", "energy_meV_per_magnetic_atom": -2.0}, {"order": "spins opposed in none of the Co–Co pairs at 4.28 Å, all at 4.43 Å, none at 6.56 Å and all at 6.66 Å (0.6 μB on Co)", "energy_meV_per_magnetic_atom": -1.9}, {"order": "parallel spins (0.4 μB on Co)", "energy_meV_per_magnetic_atom": 0}]}, "structure": {"cell": {"a": 4.285, "b": 25.787, "c": 4.432}, "sites": [["Sr", "2a", 0, 0, 0], ["Sr", "4j", 0, 0.3162, 0.5], ["Co", "4i", 0, 0.1277, 0], ["Ge", "2c", 0.5, 0, 0.5], ["Ge", "4i", 0, 0.219, 0], ["Ge", "4i", 0, 0.4089, 0], ["Ge", "4j", 0, 0.0882, 0.5]], "relaxed_in": "r²SCAN", "starting_structure": "a calculated one from the Alexandria database"}, "ground_state": {"method": "r²SCAN", "program": "dft", "energy_above_hull_meV_per_atom": 136}, "notes_on_the_results": {"notes": ["By their coarse meshes of k-points, the list's energies can be several meV off.", "Spins are parallel out to 4.29 Å, and opposed in all of the Co–Co pairs at 4.43 Å and in all at 6.16 Å. DFT often gives a metal weak moments that the real one lacks, so this one's may not be real.", "This is the lowest state found from 13 collinear starts. The list's distances and energies, per Co, are from rougher runs with fewer k-points, on the structure relaxed from parallel spins. With the two compared states relaxed and with the full k-points, this state lies 8.8 meV per Co below parallel spins. The order that is lowest in the list has no final run to set against this one, so the pattern of the opposed spins is in doubt. The list leaves out further states, from +1.5 up."]}}